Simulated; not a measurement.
{"formula": "HfSe2S", "space_group": "P2_1/m", "property": "one free layer's structure and bands, and the energy to peel it off the crystal", "method": {"name": "r²SCAN+rVV10, with HSE06 for the gap that is marked so", "program": "dft", "known_error": "In our tests its exfoliation energies lay within the wide scatter of measurements for three crystals and 35% under the one measurement for a fourth, the gaps of 11 monolayers were on average a fifth narrower than tunnelling spectra give on a substrate (which itself narrows them), and the ionisation energies of three dichalcogenides were within 0.15 eV of the usual values on a substrate, so that with the narrow gaps their affinities came out 0.4 to 0.6 eV too large, while wide-gap BN's ionisation energy was 1.5 eV too small. Those tests were all without HSE06."}, "notes": ["X lies along the layer's a, and Y along its b.", "The layer's other figures leave out spin–orbit coupling.", "The shortest contact between the crystal's layers is Se–Se.", "The layer was relaxed with about 14 Å of vacuum between its images, keeping its symmetry, and wasn't tested for distortions or unstable vibrations. Its cell is converged to about 0.3% by its stress, with any steps made between relaxations in fixed cells.", "The space group and the ground state are the bulk crystal's, as are the sizes of the errors in the later notes, though their warnings about the method hold for the layer too."], "caution": "Some of these results are doubtful; see the notes after them.", "structure": {"free_layer": {"layer_group_in_its_standard_setting": "pmmn", "cell": {"a": 3.67, "b": 5.269, "gamma": 90.0}, "columns": ["element", "x", "y", "height_Å"], "atoms": [["Hf", 0.75, 0.25, -1.354], ["Hf", 0.25, 0.75, 1.354], ["Se", 0.25, 0.0273, -3.009], ["Se", 0.25, 0.4727, -3.009], ["Se", 0.75, 0.5273, 3.009], ["Se", 0.75, 0.9727, 3.009], ["S", 0.75, 0.75, -0.452], ["S", 0.25, 0.25, 0.452]], "relaxed_in": "r²SCAN+rVV10"}, "bulk_crystal": {"cell": {"a": 5.252, "b": 3.671, "c": 9.333, "beta": 97.67}, "sites": [["Hf", "2e", 0.2165, 0.25, 0.3534], ["Se", "2e", 0.0535, 0.25, 0.8219], ["Se", "2e", 0.6078, 0.25, 0.8287], ["S", "2e", 0.7377, 0.25, 0.4511]], "relaxed_in": "r²SCAN+rVV10", "starting_structure": "a calculated one from the Open Quantum Materials Database"}}, "values": {"exfoliation_energy_meV_per_Å2": 21.7, "exfoliation_energy_meV_per_atom": 52, "layer_band_gap_eV": 0.75, "layer_gap_is_direct": false, "layer_least_direct_gap_eV": 1.02, "layer_valence_top_at": "Γ", "layer_conduction_bottom_at": "Y", "layer_band_gap_hse06_eV": 1.25, "layer_band_gap_with_spin_orbit_eV": 0.71, "layer_ionisation_energy_eV": 5.76, "layer_electron_affinity_eV": 5.02, "layer_magnetic_order": "none", "layer_thickness_between_outermost_nuclei_Å": 6.02, "layer_strain_when_freed_percent": {"least": 0.0, "greatest": 0.3}, "layer_spacing_in_the_crystal_Å": 9.25, "shortest_contact_between_layers_Å": 3.9}, "ground_state": {"method": "r²SCAN+rVV10", "program": "dft", "energy_above_hull_meV_per_atom": 0, "magnetic_order": "none"}, "notes_on_the_results": {"notes": ["Where the edges lie is less sure than the gap, since other valleys may come close.", "In HSE06, by the DFT code, at the same positions and without spin–orbit coupling, the layer's gap is 1.25 eV, indirect by 0.28 eV. The crystal's gap in HSE06 is 1.07 eV.", "In the DFT code's r²SCAN+rVV10, the layer's gap is 0.71 eV with spin–orbit coupling and 0.75 eV without.", "The remaining notes are on the crystal's structure and ground state.", "At its size, the gap in r²SCAN+rVV10 is typically 20 to 40% too narrow, by our tests, and can be under half the real one."]}, "run_times": {"this_property": ["r²SCAN+rVV10 single point, 7 runs (8 atoms): from 13 s (30 k-points) to 21 s (216 k-points) on 4 vCPUs (AMD EPYC), summing to 2.1 min.", "r²SCAN+rVV10 single point (8 atoms, 216 k-points): 11 s on 16 vCPUs (AMD EPYC).", "r²SCAN+rVV10 relaxation in a fixed cell, 4 runs (8 atoms, 54 k-points, cell with vacuum): from 9 s to 14 s (both of those: 5 steps) on 16 vCPUs (AMD EPYC), summing to 44 s.", "r²SCAN+rVV10 single point with band energies, 2 runs (8 atoms, 54 k-points, bands at 82 k-points, cell with vacuum): 11 to 19 s each on 16 vCPUs (AMD EPYC).", "r²SCAN+rVV10 single point with band energies, 10 runs (8 atoms, 54 k-points, cell with vacuum): from 18 s (bands at 14 k-points) to 23 s (bands at 23 k-points) on 4 vCPUs (AMD EPYC), summing to 3.4 min.", "HSE06 single point with band energies (8 atoms, 50 k-points, bands at 2 k-points): 31 s on 32 vCPUs (AMD EPYC).", "HSE06 single point with band energies (8 atoms, 80 k-points, bands at 2 k-points): 19 s on 16 vCPUs (AMD EPYC).", "r²SCAN+rVV10+SOC single point with band energies (8 atoms, 30 k-points, bands at 15 k-points): 22 s on 16 vCPUs (AMD EPYC).", "Together these used 72 vCPU-minutes."]}}